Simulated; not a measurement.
{"formula": "CuSbOS", "space_group": "Pbcm", "property": "spin–orbit splittings at the band edges", "method": {"name": "r²SCAN with spin–orbit coupling", "program": "dft", "known_error": "In our tests on 11 semiconductors with no atom heavier than tellurium, r²SCAN's split-off energies were typically 5% under the measured ones (in Carrier and Wei, arXiv:cond-mat/0403409), while its gaps are usually too narrow, and its spin splittings have had only one test against measurement (Sakano et al., arXiv:1205.3005)."}, "notes": ["The bands, and so the gap, were made self-consistent with spin–orbit coupling, with no atom moved.", "The crystal has an inversion, which with time reversal keeps every level twofold, so no band's spins are split.", "Coordinates of k are in the reciprocal axes of the conventional cell.", "The remaining notes are on the crystal's structure and ground state.", "r²SCAN puts Cu's and Ag's filled d levels too high, so such a compound's gap is typically 0.6 to 1.1 eV too narrow, and can close."], "values": {"r²SCAN_gap_without_the_coupling_eV": 0.84, "r²SCAN_gap_with_the_coupling_eV": 0.82, "valence_top_at": "near k = (0.5, 0, 0.25)", "conduction_bottom_at": "Γ", "valence_spin_splitting_meV": 0, "valence_spin_splitting_coefficient_α_eV_Å": 0, "conduction_spin_splitting_meV": 0, "conduction_spin_splitting_coefficient_α_eV_Å": 0}, "structure": {"cell": {"a": 9.348, "b": 5.618, "c": 10.54}, "sites": [["Cu", "8e", 0.0345, 0.0934, 0.1028], ["Sb", "4c", 0.3945, 0.25, 0], ["Sb", "4d", 0.3213, 0.8055, 0.25], ["O", "8e", 0.4645, 0.5642, 0.613], ["S", "4c", 0.8472, 0.25, 0], ["S", "4d", 0.1947, 0.1904, 0.25]], "relaxed_in": "r²SCAN", "starting_structure": "a calculated one from the Open Quantum Materials Database"}, "ground_state": {"method": "r²SCAN", "program": "dft", "energy_above_hull_meV_per_atom": 62, "magnetic_order": "none"}, "notes_on_the_results": {"notes": ["Without the coupling, neither edge is a threefold level that lies clear of the other bands, so no split-off energy is given."]}, "run_times": {"this_property": ["r²SCAN+SOC single point with band energies (32 atoms, 45 k-points, with a search for the band edges over many further k-points): 50 s on 16 vCPUs (AMD EPYC)."]}}